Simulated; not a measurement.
{"formula": "BiSb3Te6", "space_group": "R-3m", "property": "point defect", "of": {"defect": "Sb on Bi's site"}, "method": {"name": "r²SCAN+rVV10 supercell at one k-point, searched from several starting structures in PBEsol, corrected for its size, and set against HSE06's band edges", "program": "VASP 6.6.1, with our DFT code for the band edges and the permittivity, and pydefect 0.10.1 for the correction", "known_error": "This sort of defect wasn't checked systematically, but donors' levels deeper than 0.1 eV were 0.4 eV from measured ones on average, and anion vacancies' 0.6 eV; formation energies were 0.5 eV off for Schottky and Frenkel pairs, nearly all in halides, and a like calculation of neutral oxygen vacancies was 0.8 eV off."}, "notes": ["An electron that might trap itself beside it wasn't sought. Only the nearest neighbours are listed, so longer bonds may be left out.", "The remaining notes are on the crystal's structure and ground state.", "The ground state's band edges weren't searched for again with spin–orbit coupling, so its gap with that may be too wide. The ground state's two gaps alone don't show whether spin–orbit coupling has inverted the bands.", "Without spin–orbit coupling, the gap in r²SCAN+rVV10 of a compound of Pb, Bi or Po can be far wider than the real one, as it is in PbTe and Bi₂Te₃.", "With spin–orbit coupling a gap in r²SCAN+rVV10 is usually too narrow, unless the bands are inverted, so it needn't be nearer the real one than the gap without."], "caution": "Some of these results are doubtful; see the notes after them.", "structure": {"cell": {"a": 8.628, "c": 31.106}, "sites": [["Bi", "6c", 0, 0, 0.3984], ["Sb", "18h", 0.1659, 0.8341, 0.9363], ["Te", "3a", 0, 0, 0], ["Te", "6c", 0, 0, 0.2162], ["Te", "9e", 0.5, 0, 0], ["Te", "18h", 0.1621, 0.8379, 0.1192]], "relaxed_in": "r²SCAN+rVV10", "starting_structure": "an ordered model of a disordered alloy, made by putting other elements into a structure from the Materials Project or the Crystallography Open Database and relaxing it with the learned potential PET-OMat"}, "values": {"host_band_gap_eV": 0.52, "stable_charges": [0], "transition_levels": [], "formation_energy_with_fermi_level_at_valence_band_top_eV": {"0": -0.06}, "formation_energy_with_fermi_level_in_mid_gap_eV": -0.06, "growth_for_these_energies": {"favours_the_defect": "most", "chemical_potentials_from_elements_at_0_K_eV": {"Sb": 0.0, "Bi": -0.39}, "in_equilibrium_with": ["solid Sb₂Te₃ from the Materials Project"]}, "opposite_growth": {"chemical_potentials_from_elements_at_0_K_eV": {"Sb": -0.33, "Bi": -0.67}, "in_equilibrium_with": ["solid Bi₂Te₃ from the Materials Project"], "adds_to_formation_energy_eV": 0.05}}, "ground_state": {"method": "r²SCAN+rVV10", "program": "our DFT code", "energy_above_hull_meV_per_atom": 0, "magnetic_order": "none"}, "notes_on_the_results": {"notes": ["Charges from +2 to −2 were calculated, in a supercell of 60 atoms whose images lie 11.5 Å apart. There, at one mean-value k-point, away from Γ, VASP relaxed 13 defect structures with PBEsol, and then, with r²SCAN+rVV10, the best at each charge that the defect held. A relaxation stops, often at its first step in the second functional, once it is predicted to gain under 4 meV more in the first or 8 meV in the second, and that gain is counted. One that runs out of steps may have up to 50 meV left. The size correction (after Kumagai and Oba) uses a static permittivity of 26 to 154 by axis, from our DFT code's perturbation theory with r²SCAN. That functional gives this crystal a direct gap of only 0.39 eV, so the permittivity is a rough one, from a coarse k-mesh that avoids the points of high symmetry.", "Aligned by the mean electrostatic potential, HSE06's valence-band top lies 0.12 eV below r²SCAN+rVV10's, and its conduction-band bottom 0.04 eV above r²SCAN+rVV10's, whose gap is 0.36 eV with the supercell's settings. These values leave out spin–orbit coupling, which narrows the ground state's gap by 0.20 eV. Unless it is said below, a deep level stays put while those edges move, so its depth changes by that edge's shift.", "The defect is neutral at every Fermi level, with no level in the gap.", "At a charge of 0, it has 6 Te at 2.99 to 3.20 Å, where Bi had 6 Te at 3.06 to 3.21 Å.", "When neutral it costs about nothing, so it mixes freely with the host."]}, "run_times": {"this_property": ["Our DFT code, r²SCAN single point (20 atoms, 16 k-points): 11 s on 4 vCPUs (AMD EPYC).", "Our DFT code, r²SCAN single point (20 atoms, 108 k-points): 8 s on 16 vCPUs (AMD EPYC).", "Our DFT code, r²SCAN single point with band energies, 3 runs (20 atoms, 49 k-points): from 10 s (bands at 14 k-points) to 16 s (bands at 39 k-points) on 16 vCPUs (AMD EPYC), summing to 37 s.", "Our DFT code, r²SCAN single point with band energies (20 atoms, 36 k-points, bands at 4 k-points): 14 s on 4 vCPUs (AMD EPYC).", "Our DFT code, HSE06 single point with band energies (20 atoms, 25 k-points, bands at 5 k-points): 3.6 min on 32 vCPUs (AMD EPYC).", "Our DFT code, r²SCAN DFPT permittivity and Born charges with their ground state (20 atoms, 16 k-points): 5.5 min on 16 vCPUs (AMD EPYC).", "Our DFT code, r²SCAN DFPT Γ-point phonons with their ground state (20 atoms, 16 k-points): 32 min on 16 vCPUs (AMD EPYC).", "pydefect, finite-size charge corrections, 12 runs: 2 to 3 s each on 4 vCPUs (Intel Xeon), summing to 30 s.", "Its runs, timed or not, include those on the perfect crystal, and any on an element, but not those behind its hull of competing phases."]}}